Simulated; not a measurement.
{"formula": "CsReO2F4", "space_group": "P-42_1m", "property": "band gap", "method": {"name": "HSE06, without phonons or spin–orbit coupling, but for the values that name the coupling", "program": "dft"}, "notes": ["The change that spin–orbit coupling makes to the gap is from HSE06 made self-consistent with it."], "caution": "The crystal's structure or ground state is in some doubt; see the notes after the results.", "structure": {"cell": {"a": 6.519, "c": 8.426}, "sites": [["Cs", "2c", 0, 0.5, 0.1951], ["Re", "2c", 0, 0.5, 0.6956], ["O", "4e", 0.1428, 0.6428, 0.5682], ["F", "4e", 0.1368, 0.6368, 0.8753], ["F", "4e", 0.3001, 0.8001, 0.2696]], "relaxed_in": "r²SCAN+rVV10", "starting_structure": "a calculated one, made by putting other elements into a structure from the Materials Project or the Crystallography Open Database and relaxing it with the learned potential PET-OMat"}, "values": {"band_gap_eV": 5.1, "gap_type": "indirect, but nearly direct", "valence_top_at": "Z", "conduction_bottom_at": "M", "least_direct_gap_eV": 5.11, "least_direct_gap_at": "A", "band_gap_with_spin_orbit_eV": 4.95, "gap_type_with_spin_orbit": "direct, or nearly so", "least_direct_gap_with_spin_orbit_eV": 4.95}, "ground_state": {"method": "r²SCAN+rVV10", "program": "dft", "energy_above_hull_meV_per_atom": 55, "band_gap_eV": 3.83, "band_gap_with_spin_orbit_eV": 3.69, "magnetic_order": "none"}, "notes_on_the_results": {"notes": ["The remaining notes are on the crystal's structure and ground state.", "The crystal's relaxation moved far from the starting structure.", "The crystal's strongest bonds, judged by their lengths, formed layers before its relaxation, and now form a three-dimensional network.", "The crystal lies 55 meV per atom above another structure of this formula, one built by analogy with a form of CsReO₂Cl₄, in space group P2_1/c."], "on_the_method": {"known_error": "In our tests on 35 oxides of early transition metals to which it gave over 4 eV, HSE06's gap was always wider than the measured one, mostly an edge of absorption, by 1.0 eV on average."}}, "run_times": {"this_property": ["HSE06 single point with band energies, 2 runs (16 atoms): 14 s (18 k-points, bands at 4 k-points) and 20 s (3×3×3 k-mesh, bands at 6 k-points) on 16 vCPUs (AMD EPYC).", "HSE06+SOC single point with band energies (16 atoms, 18 k-points, bands at 4 k-points): 55 s on 32 vCPUs (AMD EPYC).", "Together these used 38 vCPU-minutes."]}}